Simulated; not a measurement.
{"formula": "Cs2EuH4", "space_group": "I4/mmm", "property": "refractive index and optical absorption", "method": {"name": "r²SCAN+rVV10 by independent particles, moved to HSE06's gap, without excitons, local fields, phonons or spin–orbit coupling", "program": "dft", "known_error": "We have no test on magnets, and in our tests on 54 other crystals with direct gaps over 1.2 eV, it missed the refractive index measured below the gap by 3% on average."}, "notes": ["The onsets share the error of HSE06's gap. In our tests on three rock-salt chalcogenides of divalent europium, HSE06's gap was 1 to 1.5 eV narrower than the measured one, and we have no test on its other compounds.", "The remaining notes are on the crystal's structure and ground state.", "r²SCAN can make the volume of a compound of divalent Eu 5% too small.", "r²SCAN puts europium's filled 4f states too high, so the real gap may be much wider than r²SCAN's.", "r²SCAN+rVV10 can choose the wrong magnetic order, or give one to a crystal that really has none."], "caution": "Some of these results are doubtful; see the notes after them.", "values": {"refractive_index_at_long_wavelengths": 1.81, "electronic_permittivity": 3.28, "refractive_index_at_589_nm": 2.2, "refractive_index_at_589_nm_by_polarisation": {"across c": 2.29, "along c": 2.05}, "birefringence_at_long_wavelengths": 0.041, "birefringence_at_589_nm": 0.255, "abbe_number": null, "onset_of_direct_absorption_at_1_per_μm_eV": 2.06, "onset_above_band_gap_eV": 0.0, "onset_of_direct_absorption_at_10_per_μm_eV": 2.15, "direct_absorption_at_589_nm_per_μm": 8.8, "efficiency_of_an_ideal_solar_cell_0.5_μm_thick_by_direct_absorption_percent": 21.5}, "structure": {"cell": {"a": 4.71, "c": 15.586}, "sites": [["Cs", "4e", 0, 0, 0.3512], ["Eu", "2a", 0, 0, 0], ["H", "4c", 0, 0.5, 0], ["H", "4e", 0, 0, 0.1549]], "relaxed_in": "r²SCAN+rVV10", "starting_structure": "a guess, made by putting other elements into another crystal's structure, and relaxing or resizing it with learned potentials"}, "ground_state": {"method": "r²SCAN+rVV10", "program": "dft", "energy_above_hull_meV_per_atom": 56, "magnetic_order": "antiferromagnetic"}, "notes_on_the_results": {"notes": ["Every transition is moved up by 1.73 eV, which makes the least direct gap 2.06 eV, as in HSE06. That is also its band gap.", "The transition across r²SCAN+rVV10's least direct gap is weak: its Kane energy 2|p|²/m is 0.06 eV, as a mean over polarisations (0.09 across c and 0.01 along c). That is summed over the 2 transitions within about 0.03 eV of the lowest. The first transition at that point whose mean Kane energy is 1 eV or more lies 2.64 eV higher. But absorption is strong just above that gap, so the transition across the least direct gap doesn't describe the edge.", "The polarisations' onsets lie close together: their spread, from where one reaches 1 per μm to where all do, is 0.05 eV.", "Up to 9 eV, the mean ε₂, smoothed by 0.1 eV, has peaks of 1.8 at 2.5 eV, 2.1 at 5.8 eV and 2.4 at 6.5 eV.", "Light of 589 nm lies above the direct gap, so the index there is the real part of a complex one, which we haven't tested and which can change fast with the wavelength. The mean index doesn't rise from 656 nm to 486, where it is 2.02 and 1.77, so it has no Abbe number.", "Sunlight (AM1.5G) offers 13.3 mA/cm² above the band gap of 2.06 eV, of which a film 500 nm thick on a mirror, with no reflection at its front, absorbs 13.3. With only the radiative loss of a perfect absorber with that gap, a film's efficiency would be 21.5%. That is as uncertain as the absorption near the edge.", "The shift exceeds the gap that it corrects, so the strength of the absorption near the edge is uncertain. Where that absorption is strong, the index is uncertain too, even at long wavelengths. In a magnet one shift for all transitions is crude, and those within an ion's own shell, which colour many such crystals, are missing. r²SCAN+rVV10 misplaces the f levels of Eu, so the transitions from or to them are unreliable."]}, "run_times": {"this_property": ["HSE06 single point with band energies (14 atoms, 24 k-points, bands at 4 k-points, spin-polarised): 33 s on 16 vCPUs (Intel Xeon).", "r²SCAN+rVV10 single point with independent-particle optics (14 atoms, 128 k-points, 64-point k-mesh for the optics, 127 bands, k·p interpolation between the k-points, spin-polarised): 89 s on 16 vCPUs (Intel Xeon).", "r²SCAN+rVV10 single point with independent-particle optics (14 atoms, 128 k-points, 1 k-point for the optics, 42 empty bands, spin-polarised): 41 s on 16 vCPUs (Intel Xeon).", "Together these used 43 vCPU-minutes."]}}